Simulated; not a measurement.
{"formula": "Gd3Fe4CmO12", "space_group": "Pm", "property": "Bader charges", "method": {"name": "r²SCAN+U (U = 2.5 eV on Fe), with Bader's analysis of the density", "program": "our DFT code", "known_error": "In our tests on over 100 crystals, our DFT code's and VASP's mean charges of an element differed by 0.01 e in the median, and by about 0.3 e at most, in perchlorates, where our DFT code's match a calculation with all the electrons."}, "notes": ["A Bader charge is not an oxidation state: in a salt it's usually smaller, and in an alloy it also counts how the atoms share the space.", "Our own script averages the atoms' charges, and gives any maximum of the density on a bond between two like atoms of a non-metal or metalloid to those atoms.", "The values leave out spin–orbit coupling.", "The remaining notes are on the crystal's structure and ground state.", "Nearly all the compounds of Cm from which the hull is built are copies of like elements' compounds, so a missing competing phase is likelier than usual.", "In our tests on oxides, the gap in r²SCAN with a U missed measured ones by 0.5 eV on average, and was about as often too wide as too narrow.", "With spin–orbit coupling a gap in r²SCAN+U is usually too narrow, so it needn't be nearer the real one than the gap without.", "r²SCAN+U can choose the wrong magnetic order, or give one to a crystal that really has none."], "caution": "The crystal's structure or ground state is in some doubt; see the notes after the results.", "values": {"mean_charges_e": {"Gd": 2.16, "Fe": 1.89, "Cm": 2.12, "O": -1.35}, "mean_basin_volumes_Å3": {"Gd": 14.0, "Fe": 7.3, "Cm": 16.1, "O": 12.1}}, "structure": {"cell": {"a": 5.366, "b": 7.704, "c": 5.622, "beta": 89.95}, "sites": [["Gd", "1a", 0, 0, 0], ["Gd", "1a", 0.4674, 0, 0.5018], ["Gd", "1b", 0.5, 0.5, 0.6269], ["Fe", "2c", 0.4835, 0.2486, 0.064], ["Fe", "2c", 0.9832, 0.249, 0.5634], ["Cm", "1b", 0.9675, 0.5, 0.1238], ["O", "1a", 0.5879, 0, 0.0999], ["O", "1a", 0.8801, 0, 0.5979], ["O", "1b", 0.0867, 0.5, 0.5356], ["O", "1b", 0.3877, 0.5, 0.03], ["O", "2c", 0.1811, 0.1951, 0.2635], ["O", "2c", 0.2845, 0.1953, 0.7646], ["O", "2c", 0.679, 0.3023, 0.3667], ["O", "2c", 0.7835, 0.3003, 0.8622]], "relaxed_in": "r²SCAN+U (U = 2.5 eV on Fe)", "starting_structure": "a guess, made by putting other elements into another crystal's structure, with its cell estimated from like compounds, by learned potentials and a fit to DFT's volumes"}, "ground_state": {"method": "r²SCAN+U", "program": "our DFT code", "energy_above_hull_meV_per_atom": 1, "magnetic_order": "ferrimagnetic", "kind_of_order_is_decided_in_this_method": false}, "notes_on_the_results": {"notes": ["The remaining notes are on the crystal's structure and ground state.", "The magnetic order is undecided, since the lowest states are too close to rank with confidence."]}, "run_times": {"this_property": ["Our DFT code, r²SCAN+U single point with Bader charges (20 atoms, 168 k-points, spin-polarised): 2.4 min on 16 vCPUs (Intel Xeon)."]}}